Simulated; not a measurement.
{"formula": "SrMg2S3", "space_group": "P-3m1", "property": "point defect", "of": {"defect": "interstitial Mg"}, "method": {"name": "DD-RSH-CAM supercell at one k-point, with the atoms held where r²SCAN left them after a search in PBEsol, and corrected for its size", "program": "VASP 6.6.1, with our DFT code for the band gap and the permittivities, and pydefect 0.10.1 for the correction"}, "notes": ["Charges from +2 to 0 were calculated, in a supercell of 54 atoms whose images lie 11.6 Å apart. There, at one mean-value k-point, away from Γ, VASP relaxed six defect structures with PBEsol, and then, with r²SCAN, the best at each charge that the defect held. A relaxation stops, often at its first step in the second functional, once it is predicted to gain under 4 meV more in the first or 8 meV in the second, and that gain is counted. One that runs out of steps may have up to 50 meV left. The size correction (after Kumagai and Oba) uses a static permittivity of 13.7 to 15.2 by axis.", "Only its likeliest places were calculated, so a lower one may have been missed. Only the nearest neighbours are listed, so longer bonds may be left out.", "A shallow level's depth isn't the hybrid's own, since the model takes its mass and permittivity from the study in r²SCAN.", "The remaining notes are on the crystal's structure and ground state.", "The gap in r²SCAN is typically 20 to 30% too narrow, by our tests."], "caution": "Some of these results are doubtful; see the notes after them.", "values": {"host_band_gap_eV": 4.19, "stable_charges": [2, 1, 0], "further_charges_may_be_stable": true, "transition_levels": [{"charges": "+2/+1", "above_valence_band_eV": 4.07, "below_conduction_band_eV": 0.12, "kind": "shallow donor"}, {"charges": "+1/0", "above_valence_band_eV": 4.16, "below_conduction_band_eV": 0.03, "kind": "shallow donor"}]}, "structure": {"cell": {"a": 3.875, "c": 9.542}, "sites": [["Sr", "1a", 0, 0, 0], ["Mg", "2d", "1/3", "2/3", 0.3461], ["S", "1b", 0, 0, 0.5], ["S", "2d", "1/3", "2/3", 0.8029]], "relaxed_in": "r²SCAN", "starting_structure": "a calculated one from the Open Quantum Materials Database"}, "ground_state": {"method": "r²SCAN", "program": "our DFT code", "energy_above_hull_meV_per_atom": 76, "magnetic_order": "none"}, "notes_on_the_results": {"notes": ["VASP then ran DD-RSH-CAM on two of the defect's structures and on the perfect cell, with the atoms held. Those are the states that were stable in r²SCAN or might become so, and the hybrid hasn't tested any other charge. The valence-band top is the perfect cell's highest level, moved by r²SCAN's step from its k-point to the true top, and the gap of 4.2 eV is DD-RSH-CAM's by our DFT code. DD-RSH-CAM's share of exact exchange falls from 100% at short range to 21% at long range, which is the inverse of the crystal's electronic permittivity, and is half way between at 0.4 Å.", "As the Fermi level rises through the gap, the defect's charge goes from +2 to +1, then 0. (+2/+1) is shallow: no deeper state of its electron was found, and a hydrogen-like model with a calculated band mass of 0.49 free-electron masses binds it by roughly 0.12 eV. (+1/0) is shallow: no deeper state of its electron was found, and a hydrogen-like model with a calculated band mass of 0.49 free-electron masses binds it by roughly 0.031 eV. No negative state was found to be stable in the gap.", "Counting from the valence-band top, the study from r²SCAN's energies, in HSE06's gap of 3.5 eV, has (+2/+1) shallow, about 0.12 eV from the conduction-band bottom by a hydrogen-like model; (+1/0) shallow, about 0.031 eV from the conduction-band bottom by a hydrogen-like model.", "At a charge of +2, it has 4 S at 2.28 to 2.33 Å.", "In DD-RSH-CAM some of the charge is in a band at a charge of +1, so that state is left out.", "No run was made at a negative charge, since the search stops where PBEsol shows no level of the defect's own for more electrons, so such a state isn't ruled out.", "These further numbers aren't settled. A state at a charge of +1 isn't counted, since some of the charge is in a band. If it is counted, then by DD-RSH-CAM's own states, at +2 and +1, (+2/+1) lies 0.55 eV below the conduction-band bottom. The energy of so spread an electron depends on the cell. At its one k-point, the perfect crystal's lowest empty level lies 0.30 eV above the conduction-band bottom, and the electron gains up to 0.36 eV by exchange with itself."], "on_the_method": {"known_error": "This sort of defect wasn't checked systematically, but donors' levels deeper than 0.1 eV were 0.4 eV from measured ones on average, and anion vacancies' 0.2 eV."}}, "run_times": {"this_property": ["Our DFT code, r²SCAN DFPT permittivity and Born charges with their ground state (6 atoms, 72 k-points, further k-points of its own for the field's response): 14 s on 4 vCPUs (Intel Xeon).", "Our DFT code, RPA@r²SCAN dielectric matrix at one q-point with its ground state (6 atoms, 4 k-points, 1,114 empty bands, 150 eV screening cutoff): 5 s on 16 vCPUs (Intel Xeon).", "Our DFT code, DD-RSH-CAM single point (6 atoms, 50 k-points): 10 s on 16 vCPUs (Intel Xeon).", "Our DFT code, DD-RSH-CAM's screened stand-in single point with band energies (6 atoms, 50 k-points, bands at 2 k-points): 8 s on 16 vCPUs (AMD EPYC).", "Our DFT code, r²SCAN single point (6 atoms, 72 k-points): 7 s on 4 vCPUs (Intel Xeon).", "Our DFT code, HSE06 single point with band energies (6 atoms, 50 k-points, bands at 2 k-points): 9 s on 16 vCPUs (AMD EPYC).", "Our DFT code, r²SCAN single point with band energies (6 atoms, 144 k-points, bands at 4 k-points): 8 s on 4 vCPUs (Intel Xeon).", "Our DFT code, r²SCAN DFPT Γ-point phonons, permittivity and Born charges with their ground state (6 atoms, 72 k-points, further k-points of its own for the field's response): 21 s on 4 vCPUs (Intel Xeon).", "pydefect, finite-size charge corrections, 7 runs: 1 to 3 s each on 4 vCPUs (AMD EPYC), summing to 17 s.", "Its runs, timed or not, include those on the perfect crystal, and the semilocal search for the defect's structures."]}}